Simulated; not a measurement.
{"formula": "Ra3HgNb2O9", "space_group": "P-3m1", "property": "spin–orbit splittings at the band edges", "method": {"name": "r²SCAN with spin–orbit coupling", "program": "dft", "known_error": "In our tests on 11 semiconductors with no atom heavier than tellurium, r²SCAN's split-off energies were typically 5% under the measured ones (in Carrier and Wei, arXiv:cond-mat/0403409), while its gaps are usually too narrow, and its spin splittings have had only one test against measurement (Sakano et al., arXiv:1205.3005)."}, "notes": ["The bands, and so the gap, were made self-consistent with spin–orbit coupling, with no atom moved.", "The crystal has an inversion, which with time reversal keeps every level twofold, so no band's spins are split.", "Coordinates of k are in the reciprocal axes of the conventional cell.", "The remaining notes are on the crystal's structure and ground state.", "Nearly all the compounds of Ra from which the hull is built are copies of like elements' compounds, so a missing competing phase is likelier than usual.", "In a wide-gap oxide of Ti, V, Nb, Ta, Mo or W, the gap in r²SCAN is typically 0 to 15% below the measured edge of absorption, by our tests."], "values": {"r²SCAN_gap_without_the_coupling_eV": 3.26, "r²SCAN_gap_with_the_coupling_eV": 3.21, "valence_top_at": "near k = (0.36, 0, 0.19)", "conduction_bottom_at": "K", "valence_spin_splitting_meV": 0, "valence_spin_splitting_coefficient_α_eV_Å": 0, "conduction_spin_splitting_meV": 0, "conduction_spin_splitting_coefficient_α_eV_Å": 0}, "structure": {"cell": {"a": 5.988, "c": 7.421}, "sites": [["Ra", "1a", 0, 0, 0], ["Ra", "2d", "1/3", "2/3", 0.3339], ["Hg", "1b", 0, 0, 0.5], ["Nb", "2d", "1/3", "2/3", 0.8341], ["O", "3e", 0.5, 0, 0], ["O", "6i", 0.1794, 0.8206, 0.6916]], "relaxed_in": "r²SCAN", "starting_structure": "a guess, made by putting other elements into a known structure and scaling its cell"}, "ground_state": {"method": "r²SCAN", "program": "dft", "energy_above_hull_meV_per_atom": 8, "magnetic_order": "none"}, "notes_on_the_results": {"notes": ["Without the coupling, neither edge is a threefold level that lies clear of the other bands, so no split-off energy is given."]}, "run_times": {"this_property": ["r²SCAN+SOC single point with band energies (15 atoms, 36 k-points, with a search for the band edges over many further k-points): 3.2 min on 16 vCPUs (AMD EPYC)."]}}